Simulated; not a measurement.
{"formula": "LaAgAl4", "space_group": "C2/m", "property": "Bader charges", "method": {"name": "r²SCAN, with Bader's analysis of the density", "program": "our DFT code", "known_error": "In our tests on over 100 crystals, our DFT code's and VASP's mean charges of an element differed by 0.01 e in the median, and by about 0.3 e at most, in perchlorates, where our DFT code's match a calculation with all the electrons."}, "notes": ["Sites are numbered by element in the order of the structure's list, and are given only where an element's atoms differ by 0.05 e or more.", "A Bader charge is not an oxidation state: in a salt it's usually smaller, and in an alloy it also counts how the atoms share the space.", "Our own script averages the atoms' charges, and gives any maximum of the density on a bond between two like atoms of a non-metal or metalloid to those atoms.", "Electrons between the atoms, as in an electride, count as an atom's unless the density has a maximum there."], "values": {"mean_charges_e": {"La": 1.35, "Ag": -1.98, "Al": 0.16}, "charges_of_unlike_sites_e": {"Al1": 0.41, "Al2": 0.26, "Al3": -0.02}, "mean_basin_volumes_Å3": {"La": 23.8, "Ag": 28.1, "Al": 17.7}}, "structure": {"cell": {"a": 10.369, "b": 7.027, "c": 7.186, "beta": 110.33}, "sites": [["La", "4i", 0.1608, 0, 0.7832], ["Ag", "4i", 0.3963, 0, 0.2127], ["Al", "4g", 0, 0.2891, 0], ["Al", "4i", 0.1647, 0, 0.2625], ["Al", "8j", 0.1145, 0.3082, 0.4408]], "relaxed_in": "r²SCAN", "starting_structure": "a calculated one from the Alexandria database"}, "ground_state": {"method": "r²SCAN", "program": "our DFT code", "energy_above_hull_meV_per_atom": 87, "magnetic_order": "none"}, "run_times": {"this_property": ["Our DFT code, r²SCAN single point with Bader charges (12 atoms, 384 k-points): 21 s on 16 vCPUs (AMD EPYC)."]}}